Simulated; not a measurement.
{"formula": "RbNpBr6", "space_group": "C2/m", "property": "magnetic ground state among collinear orders", "method": {"name": "r²SCAN+rVV10", "program": "dft", "known_error": "On compounds of Ce, Yb and the actinides in our tests, it told rightly whether a magnet has a net moment or is an antiferromagnet in 29 of 41, and gave moments to 30 of 43 that have no magnetic order."}, "notes": ["The moments are spins alone, and a site's is that within a sphere whose radius is about 0.4 of its atom's shortest bond.", "A label such as Br1 counts that element's sites, in the structure's order.", "The values with spin–orbit coupling rest on a further run, with no atom moved and the spins started along c. All the others leave it out. A small change in an actinide's spin doesn't show that the coupling matters little.", "A partly filled 5f shell has several states in r²SCAN, and a calculation can end in one that is up to 0.1 eV per atom above the lowest, with another gap and another ranking of the magnetic orders.", "The moments on neptunium are the spins alone, without the orbital moment, which opposes the spin and is usually as large or larger. The real moments on neptunium, and their order, may be quite different, or they may vanish.", "r²SCAN puts the filled 5f levels of neptunium too high and the empty ones too low, so the real gap may be much wider than r²SCAN's, as it was by 1.5 to 2 eV in our tests of three dioxides."], "caution": "Some of these results are doubtful; see the notes after them.", "structure": {"cell": {"a": 8.609, "b": 10.35, "c": 6.68, "beta": 105.29}, "sites": [["Rb", "2a", 0, 0, 0], ["Np", "2d", 0, 0.5, 0.5], ["Br", "4i", 0.2118, 0, 0.5814], ["Br", "8j", 0.1096, 0.3192, 0.7889]], "relaxed_in": "r²SCAN+rVV10", "starting_structure": "a calculated one from the Alexandria database"}, "values": {"magnetic_order": "antiferromagnetic", "kind_of_order_is_decided_in_this_method": true, "net_moment_μB_per_formula_unit": 0.0, "site_moments_μB": {"Np": [2.36, -2.36], "Br1": [0.07, -0.07], "Br2": [0.07, -0.07]}, "with_spin_orbit": {"sizes_of_spin_moments_μB": {"Np": 2.18}}, "without_it_on_the_same_k_points": {"sizes_of_spin_moments_μB": {"Np": 2.36}}, "list_of_orders": [{"order": "the ground state's order (spins opposed in 2/3 of the Np–Np pairs at 6.71 Å)", "energy_meV_per_magnetic_atom": -1.9}, {"order": "spins opposed in all of the Np–Np pairs at 6.71 Å", "energy_meV_per_magnetic_atom": -1.8}, {"order": "spins opposed in 1/3 of the Np–Np pairs at 6.71 Å", "energy_meV_per_magnetic_atom": -1.4}, {"order": "parallel spins", "energy_meV_per_magnetic_atom": 0}]}, "ground_state": {"method": "r²SCAN+rVV10", "program": "dft", "energy_above_hull_meV_per_atom": 48}, "notes_on_the_results": {"notes": ["By their coarse meshes of k-points, the list's energies can be several meV off.", "The crystal's structure is within 0.1 Å of space group R-3m.", "The crystal's strongest bonds, judged by their lengths, formed layers before its relaxation, and now form a three-dimensional network.", "Spins are parallel out to 6.68 Å, and opposed in all of the Np–Np pairs at 6.73 Å and in none at 8.61 Å. The spins form alternating (010) layers, 5.2 Å apart. With its spins parallel, the net moment is 2.00 μB per formula unit, which counts the spin outside the spheres too.", "This is the lowest state found from nine collinear starts. The list's distances and energies, per Np, are from rougher runs with fewer k-points, on the structure relaxed from parallel spins. With the two compared states relaxed and with the full k-points, this state lies 2.0 meV per Np below parallel spins. The list leaves out the state without moments, which lies at +996."]}}